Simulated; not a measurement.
{"formula": "MgCd2ZnO4", "space_group": "Imma", "property": "point defect", "of": {"defect": "interstitial H"}, "method": {"name": "HSE06 supercell at one k-point, with the atoms held where r²SCAN left them after a search in PBEsol, and corrected for its size", "program": "VASP 6.6.1, with our DFT code for the band gap and the permittivities, and pydefect 0.10.1 for the correction", "known_error": "Hydrogen's levels were 0.09 eV from measured ones on average in eight semiconductors."}, "notes": ["Charges from +1 to −1 were calculated, in a supercell of 96 atoms whose images lie 11.0 Å apart. There, at one mean-value k-point, away from Γ, VASP relaxed twelve defect structures with PBEsol, and then, with r²SCAN, the best at each charge that the defect held. A relaxation stops, often at its first step in the second functional, once it is predicted to gain under 4 meV more in the first or 8 meV in the second, and that gain is counted. One that runs out of steps may have up to 50 meV left. The size correction (after Kumagai and Oba) uses a static permittivity of 17.7 to 18.5 by axis.", "Only its likeliest places were calculated, so a lower one may have been missed. Only the nearest neighbours are listed, so longer bonds may be left out.", "A shallow level's depth isn't the hybrid's own, since the model takes its mass and permittivity from the study in r²SCAN.", "The remaining notes are on the crystal's structure and ground state.", "The gap of an oxide of Zn, Cd, In or tetravalent Sn in r²SCAN is often half the real one."], "caution": "Some of these results are doubtful; see the notes after them.", "structure": {"cell": {"a": 6.327, "b": 6.345, "c": 8.975}, "sites": [["Mg", "4c", 0.25, 0.25, 0.25], ["Cd", "4a", 0, 0, 0], ["Cd", "4d", 0.25, 0.25, 0.75], ["Zn", "4b", 0, 0, 0.5], ["O", "8h", 0, 0.0206, 0.2577], ["O", "8i", 0.2314, 0.25, 0.4894]], "relaxed_in": "r²SCAN", "starting_structure": "a calculated one from the Alexandria database"}, "values": {"host_band_gap_eV": 1.92, "stable_charges": [1, 0], "transition_levels": [{"charges": "+1/0", "above_valence_band_eV": 1.92, "below_conduction_band_eV": 0.0, "kind": "shallow donor"}]}, "ground_state": {"method": "r²SCAN", "program": "our DFT code", "energy_above_hull_meV_per_atom": 77, "magnetic_order": "none"}, "notes_on_the_results": {"notes": ["VASP then ran HSE06 on two of the defect's structures and on the perfect cell, with the atoms held. Those are the states that were stable in r²SCAN or might become so, and the hybrid hasn't tested any other charge. The valence-band top is the perfect cell's highest level, moved by r²SCAN's step from its k-point to the true top, and the gap of 1.9 eV is HSE06's by our DFT code.", "As the Fermi level rises through the gap, the defect's charge goes from +1 to 0. (+1/0) is shallow: no deeper state of its electron was found, and a hydrogen-like model with a calculated band mass of 0.21 free-electron masses binds it by under 0.01 eV. No negative state was found to be stable in the gap.", "Counting from the valence-band top, the study from r²SCAN's energies, in the same gap, has (+1/0) shallow, under 0.01 eV from the conduction-band bottom by a hydrogen-like model.", "At a charge of +1, it has 1 O at 0.99 Å.", "In HSE06 some of the charge is in a band at a charge of 0, so that state is left out.", "These further numbers aren't settled. A state at a charge of 0 isn't counted, since some of the charge is in a band. If it is counted, then by HSE06's own states, at +1 and 0, (+1/0) lies 0.83 eV inside the conduction band. The energy of so spread an electron depends on the cell. At its one k-point, the perfect crystal's lowest empty level lies 1.08 eV above the conduction-band bottom, and the electron gains up to 0.12 eV by exchange with itself."]}, "run_times": {"this_property": ["Our DFT code, r²SCAN single point (16 atoms, 4×4×4 k-mesh): 14 s on 4 vCPUs (Intel Xeon Platinum 8488C).", "Our DFT code, HSE06 single point with band energies, 2 runs (16 atoms, 75 k-points): 45 s (bands at 3 k-points) and 59 s (bands at 1 k-point) on 16 vCPUs (AMD EPYC).", "Our DFT code, r²SCAN single point with band energies (16 atoms, 5×5×5 k-mesh, bands at 4 k-points): 6 s on 16 vCPUs (AMD EPYC).", "Our DFT code, r²SCAN DFPT Γ-point phonons, permittivity and Born charges with their ground state (16 atoms, 5×5×5 k-mesh, 7×7×7 k-mesh for the density and further k-points of its own for the field's response): 96 s on 16 vCPUs (AMD EPYC).", "pydefect, finite-size charge corrections, 13 runs: 2 s each on 4 vCPUs, summing to 26 s.", "Its runs, timed or not, include those on the perfect crystal, and the semilocal search for the defect's structures."]}}